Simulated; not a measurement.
{"formula": "BaMg5As4", "space_group": "P-3m1", "property": "point defect", "of": {"defect": "interstitial H"}, "method": {"name": "HSE06 supercell at one k-point, with the atoms held where r²SCAN left them after a search in PBEsol, and corrected for its size", "program": "VASP 6.6.1, with our DFT code for the band gap and the permittivities, and pydefect 0.10.1 for the correction", "known_error": "Hydrogen's levels were 0.09 eV from measured ones on average in eight semiconductors."}, "notes": ["Charges from +1 to −1 were calculated, in a supercell of 70 atoms whose images lie 11.6 Å apart. There, at one mean-value k-point, away from Γ, VASP relaxed twelve defect structures with PBEsol, and then, with r²SCAN, the best at each charge that the defect held. A relaxation stops, often at its first step in the second functional, once it is predicted to gain under 4 meV more in the first or 8 meV in the second, and that gain is counted. One that runs out of steps may have up to 50 meV left. The size correction (after Kumagai and Oba) uses a static permittivity of 19.5 to 19.7 by axis.", "Only its likeliest places were calculated, so a lower one may have been missed. Only the nearest neighbours are listed, so longer bonds may be left out.", "The remaining notes are on the crystal's structure and ground state.", "The gap in r²SCAN is typically 20 to 30% too narrow, by our tests."], "structure": {"cell": {"a": 4.373, "c": 14.499}, "sites": [["Ba", "1a", 0, 0, 0], ["Mg", "1b", 0, 0, 0.5], ["Mg", "2d", "1/3", "2/3", 0.2051], ["Mg", "2d", "1/3", "2/3", 0.6627], ["As", "2d", "1/3", "2/3", 0.3931], ["As", "2d", "1/3", "2/3", 0.8507]], "relaxed_in": "r²SCAN", "starting_structure": "a calculated one, made by putting other elements into a structure from the Materials Project or the Crystallography Open Database and relaxing it with the learned potential PET-OMat"}, "values": {"host_band_gap_eV": 1.38, "stable_charges": [1, -1], "transition_levels": [{"charges": "+1/-1", "above_valence_band_eV": 0.58, "below_conduction_band_eV": 0.8}]}, "ground_state": {"method": "r²SCAN", "program": "our DFT code", "energy_above_hull_meV_per_atom": 27, "magnetic_order": "none"}, "notes_on_the_results": {"notes": ["VASP then ran HSE06 on three of the defect's structures and on the perfect cell, with the atoms held. Those are the states that were stable in r²SCAN or might become so, and the hybrid hasn't tested any other charge. The valence-band top is the perfect cell's highest level, moved by r²SCAN's step from its k-point to the true top, and the gap of 1.4 eV is HSE06's by our DFT code.", "As the Fermi level rises through the gap, the defect's charge goes from +1 to −1. (+1/−1) lies 0.58 eV above the valence-band top and 0.80 eV below the conduction-band bottom. It takes more than one electron at once (negative U), and there the charge 0 lies 0.57 eV higher by a hydrogen-like estimate.", "Counting from the valence-band top, the study from r²SCAN's energies, in the same gap, has (+1/−1) at 0.55 eV.", "At a charge of +1, it has 1 As at 1.54 Å, and one Mg atom has moved 1.0 Å away from it. At a charge of −1, it has 1 Mg at 1.96 Å and 3 Ba at 2.49 to 2.53 Å."]}, "run_times": {"this_property": ["Our DFT code, r²SCAN single point (10 atoms, 54 k-points): 6 s on 4 vCPUs (AMD EPYC).", "Our DFT code, HSE06 single point with band energies (10 atoms, 72 k-points, bands at 1 k-point): 47 s on 16 vCPUs (AMD EPYC).", "Our DFT code, r²SCAN single point with band energies (10 atoms, 98 k-points, bands at 4 k-points): 7 s on 4 vCPUs (AMD EPYC).", "Our DFT code, r²SCAN DFPT Γ-point phonons, permittivity and Born charges with their ground state (10 atoms, 72 k-points, 300-point k-mesh for the density and further k-points of its own for the field's response): 47 s on 16 vCPUs (AMD EPYC).", "pydefect, finite-size charge corrections, 17 runs: 2 to 3 s each on 4 vCPUs, summing to 37 s.", "Its runs, timed or not, include those on the perfect crystal, and the semilocal search for the defect's structures."]}}